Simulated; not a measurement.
{"material": "amorphous SiO₂/largely crystalline HfO₂ with an oxide layer of 75% Sc and 25% Ti", "family": "dipole layers between amorphous silica and largely crystalline hafnia", "design": {"dopant": "Ti", "codopant": "Sc", "share": 75}, "added_cations_1e14_per_cm2": {"Sc": 5.44, "Ti": 1.81}, "method": "Learned potentials made this structure. NEP89 quenched the two films, and PET-MAD relaxed them, and then, with every mass set to 25 u, melted the middle of the stack at 5000 K, held it at 3200 K for 4.5 ps, cooled it to 1400 K in 9 ps and then to 100 K, and relaxed it. r²SCAN at 500 eV (PAW, Γ point, dipole correction) then relaxed it for up to 12 steps, towards 0.12 eV/Å. Atoms tagged 0 stayed where the potentials put them, and those tagged 2 moved as one body. The undoped stacks' and crystalline oxides' values were calculated beforehand in the DFT code, with the same PAW files. A threshold shift is the vacuum step of a blank, which is the same stack with a layer of HfO₂, less this stack's.", "check_against_measurements": "This method missed its check: for six elements, differences between mean shifts were 0.32 V off, where 0.25 was allowed and predicting no change gives 0.44. That supports a large change's direction, and not its size. The other quantities are unchecked. Measured with Sc alone, in other stacks: −0.05 V for a whole film of its oxide, with fixed charge taken out (Adachi et al., ECS Transactions 11(4), 157, 2007). Measured with Ti alone, in other stacks: about +0.25 V for 1 nm of its oxide (Maeng et al., Applied Physics Letters 96, 082905, 2010).", "limits": "There is no silicon channel, gate metal or fixed charge, and the layer was put at the interface by hand. The potentials have no explicit long-range electrostatics. PET-MAD's energies favour large dipoles more than r²SCAN's do, so it probably exaggerates differences between layers. The slab's free faces can set its gap. The melt's height is fixed by an assumed volume for each oxide, which the added thickness mostly repeats.", "note": "This is one small glass. Its step scatters from glass to glass by 0.6 to 1.2 V, depending on the layer, so only the mean of many is a prediction. A state's shares are as the DFT code divides it among the atoms, and another division would give other shares.", "zero_of_the_shifts": "The blank only adds HfO₂ to HfO₂, which should shift nothing, yet its vacuum step lies 0.26 ± 0.05 V from that of the stack with no layer, for an unknown cause. So the zero of these shifts is unsure by about that much, and those from the blank were mostly more negative than the measured ones. This layer's mean shift is negative from the blank and positive from the stack with no layer, so the calculation doesn't show which way it moves a threshold.", "threshold_shift_of_all_cells_V": {"mean": -0.134, "standard_error": 0.06, "cells": 128, "mean_from_the_stack_with_no_layer": 0.131}, "r2SCAN": {"vacuum_step_hafnia_less_silica_eV": -0.889, "slab_gap_eV": 3.947, "highest_filled_state_shares": {"Si": 0.0, "O": 0.94, "Hf": 0.02, "Sc": 0.02, "Ti": 0.02}, "lowest_empty_state_shares": {"Si": 0.0, "O": 0.2, "Hf": 0.03, "Sc": 0.05, "Ti": 0.71}, "threshold_shift_V": -0.584, "largest_force_left_eV_per_angstrom": 0.034, "dopants": {"Sc": {"effective_coordination_number": 4.8, "oxygen_bond_angstrom": 2.061, "share_of_its_oxygens_on_Si": 0.27, "share_of_its_oxygens_on_Hf": 0.58}, "Ti": {"effective_coordination_number": 4.11, "oxygen_bond_angstrom": 1.853, "share_of_its_oxygens_on_Si": 0.22, "share_of_its_oxygens_on_Hf": 0.44}}, "Si_O_Si_bridges": 45, "oxygens_on_one_Si": 6, "O_O_bonds": 0}, "structure_from_the_learned_potentials": {"cell_angstrom": [10.5, 10.5, 29.0], "elements": "Si Si O O O O O Si O O Si O O O Si O O O Si O O Si Si O O O O Si O O O O Si O Si O Si O Si O O O O O Si O Si Si Si O O Si Si O O O O O O Si O O O O O Si O Si Si O Si O O O O Hf O Hf Hf Hf O O O O O O Hf Hf Hf O O O Hf Hf Hf O O O O O Hf O O O O Hf Hf O O Hf O Hf O O O Hf Hf O O O Hf Hf O O Hf O Hf Hf O Hf O Hf O O O O O O O O O O O O Sc O O O O Sc Sc O O Sc O Sc O O Ti Ti O Sc O O O", "tags": "000111010100000011001001000110110001111011011111100000000101101100010110222122122112112112122112112122221111222212121212121111222122111111112222111111111111111111111", "positions_angstrom": [[7.484, 8.54, 6.337], [7.099, 0.85, 6.326], [1.597, 6.34, 5.995], [5.469, 0.215, 11.969], [5.11, 4.385, 12.052], [8.565, 10.263, 12.048], [4.735, 9.194, 9.004], [1.135, 5.851, 12.192], [6.748, 2.186, 5.459], [10.007, 1.748, 11.374], [2.865, 2.581, 6.462], [6.34, 3.605, 7.57], [8.898, 7.745, 6.384], [1.711, 3.65, 6.025], [1.023, 4.974, 6.636], [5.766, 0.5, 7.225], [3.893, 6.616, 11.632], [7.766, 4.625, 12.362], [5.43, 6.338, 6.1], [4.28, 2.982, 5.822], [6.777, 2.441, 11.382], [6.027, 9.98, 8.476], [9.657, 0.68, 8.156], [9.362, 3.144, 13.836], [5.428, 6.012, 7.716], [2.886, 7.628, 7.952], [1.308, 4.886, 8.238], [3.74, 5.006, 11.42], [0.989, 6.477, 10.669], [9.919, 5.189, 6.444], [6.586, 0.434, 9.654], [4.323, 6.771, 14.25], [6.574, 5.019, 8.352], [10.076, 2.051, 8.95], [5.82, 3.424, 6.029], [1.783, 2.561, 10.31], [5.757, 1.228, 10.801], [2.261, 4.675, 12.051], [3.381, 7.28, 13.06], [6.456, 7.503, 5.671], [4.406, 1.916, 10.219], [10.237, 4.348, 10.126], [7.07, 8.876, 7.885], [1.786, 6.95, 13.176], [6.574, 4.096, 11.43], [6.61, 4.742, 9.94], [8.974, 4.678, 13.493], [2.32, 9.855, 11.864], [9.851, 0.036, 11.123], [3.097, 2.569, 8.061], [2.08, 8.963, 5.865], [1.762, 10.338, 6.696], [2.645, 7.499, 6.347], [8.332, 1.097, 7.345], [2.472, 10.2, 8.14], [7.482, 9.965, 5.525], [10.321, 6.966, 8.395], [2.694, 9.152, 10.428], [4.007, 6.961, 5.658], [0.439, 5.696, 9.369], [2.68, 0.763, 12.592], [2.395, 1.121, 5.941], [9.637, 10.213, 9.511], [3.654, 4.399, 9.914], [0.201, 0.15, 7.025], [9.241, 6.435, 7.274], [7.943, 5.784, 7.965], [0.18, 2.763, 10.222], [3.154, 8.936, 8.873], [0.68, 9.824, 11.751], [3.223, 2.848, 9.621], [5.884, 4.93, 5.373], [5.555, 4.153, 21.611], [5.557, 7.654, 21.604], [8.082, 0.66, 21.805], [0.123, 7.834, 19.486], [8.079, 7.658, 21.802], [4.298, 0.653, 23.188], [5.586, 0.613, 19.497], [9.548, 4.156, 23.2], [2.828, 7.65, 21.795], [8.94, 4.265, 18.173], [3.458, 3.426, 13.939], [0.308, 0.666, 21.607], [4.138, 2.872, 16.571], [1.004, 5.885, 19.846], [4.3, 4.151, 23.193], [5.942, 1.98, 15.966], [8.072, 8.938, 18.097], [5.588, 2.405, 23.568], [8.098, 2.643, 16.229], [0.304, 4.154, 21.617], [9.548, 7.657, 23.189], [7.452, 4.717, 16.353], [0.055, 4.012, 19.458], [3.149, 2.399, 23.623], [1.498, 9.408, 19.949], [8.911, 7.271, 18.658], [0.34, 9.408, 23.551], [4.329, 9.618, 19.292], [1.716, 9.404, 22.084], [0.306, 7.652, 21.606], [2.832, 0.656, 21.797], [3.149, 9.401, 23.609], [9.51, 2.292, 19.864], [0.402, 0.724, 19.348], [5.418, 4.03, 19.477], [9.853, 1.286, 17.604], [8.398, 5.912, 23.621], [9.552, 0.657, 23.191], [5.559, 0.664, 21.609], [1.712, 2.404, 22.097], [8.549, 5.437, 14.842], [5.588, 9.404, 23.555], [1.531, 2.492, 19.915], [6.964, 5.906, 22.093], [2.778, 2.599, 18.01], [8.08, 4.157, 21.814], [9.556, 9.674, 19.296], [3.15, 5.906, 23.619], [5.414, 7.737, 19.458], [6.967, 9.408, 22.092], [1.26, 4.021, 17.845], [6.665, 0.823, 17.74], [8.181, 2.352, 18.318], [6.8, 2.381, 20.002], [4.297, 7.651, 23.183], [1.712, 5.901, 22.096], [8.401, 9.407, 23.62], [2.344, 5.895, 17.999], [0.339, 5.908, 23.567], [6.964, 2.407, 22.099], [4.304, 2.119, 19.295], [2.906, 5.61, 16.22], [6.825, 9.365, 19.928], [2.052, 0.669, 18.032], [6.26, 5.88, 19.867], [3.89, 8.711, 16.379], [6.216, 8.694, 14.654], [9.482, 0.571, 14.349], [8.4, 2.406, 23.627], [5.588, 5.905, 23.56], [0.34, 2.403, 23.57], [2.829, 4.152, 21.811], [5.078, 10.124, 13.741], [6.403, 3.578, 17.791], [10.231, 5.412, 12.791], [6.195, 3.716, 15.036], [1.496, 1.984, 15.381], [8.347, 1.585, 13.032], [8.141, 9.606, 14.531], [6.857, 0.796, 14.369], [3.666, 7.21, 18.797], [4.315, 4.724, 15.238], [6.239, 8.1, 17.636], [10.032, 1.909, 15.641], [4.34, 0.936, 14.978], [5.839, 5.926, 16.296], [2.845, 1.844, 14.22], [5.256, 7.719, 15.913], [8.641, 9.123, 16.267], [2.778, 9.164, 18.098], [3.614, 4.502, 18.863], [1.276, 7.715, 17.863], [3.325, 8.92, 12.904]]}, "structure_after_r2SCAN": {"cell_angstrom": [10.5, 10.5, 29.0], "elements": "Si Si O O O O O Si O O Si O O O Si O O O Si O O Si Si O O O O Si O O O O Si O Si O Si O Si O O O O O Si O Si Si Si O O Si Si O O O O O O Si O O O O O Si O Si Si O Si O O O O Hf O Hf Hf Hf O O O O O O Hf Hf Hf O O O Hf Hf Hf O O O O O Hf O O O O Hf Hf O O Hf O Hf O O O Hf Hf O O O Hf Hf O O Hf O Hf Hf O Hf O Hf O O O O O O O O O O O O Sc O O O O Sc Sc O O Sc O Sc O O Ti Ti O Sc O O O", "tags": "000111010100000011001001000110110001111011011111100000000101101100010110222122122112112112122112112122221111222212121212121111222122111111112222111111111111111111111", "positions_angstrom": [[7.484, 8.54, 6.337], [7.099, 0.85, 6.326], [1.597, 6.34, 5.995], [5.36, 0.151, 11.848], [5.067, 4.475, 12.021], [8.514, 10.222, 12.015], [4.735, 9.194, 9.004], [1.067, 5.873, 12.162], [6.748, 2.186, 5.459], [9.973, 1.712, 11.359], [2.865, 2.581, 6.462], [6.34, 3.605, 7.57], [8.898, 7.745, 6.384], [1.711, 3.65, 6.025], [1.023, 4.974, 6.636], [5.766, 0.5, 7.225], [3.773, 6.65, 11.489], [7.729, 4.616, 12.321], [5.43, 6.338, 6.1], [4.28, 2.982, 5.822], [6.701, 2.439, 11.388], [6.027, 9.98, 8.476], [9.657, 0.68, 8.156], [9.39, 3.151, 13.739], [5.428, 6.012, 7.716], [2.886, 7.628, 7.952], [1.308, 4.886, 8.238], [3.674, 5.03, 11.375], [0.955, 6.489, 10.64], [9.919, 5.189, 6.444], [6.596, 0.459, 9.627], [4.258, 6.634, 14.047], [6.574, 5.019, 8.352], [10.076, 2.051, 8.95], [5.82, 3.424, 6.029], [1.77, 2.523, 10.32], [5.722, 1.22, 10.767], [2.21, 4.712, 12.052], [3.294, 7.265, 12.946], [6.456, 7.503, 5.671], [4.394, 1.925, 10.18], [10.241, 4.331, 10.127], [7.07, 8.876, 7.885], [1.699, 6.999, 13.122], [6.516, 4.096, 11.42], [6.586, 4.73, 9.928], [8.936, 4.67, 13.441], [2.257, 9.835, 11.847], [9.807, 0.007, 11.102], [3.097, 2.569, 8.061], [2.08, 8.963, 5.865], [1.762, 10.338, 6.696], [2.645, 7.499, 6.347], [8.332, 1.097, 7.345], [2.472, 10.2, 8.14], [7.482, 9.965, 5.525], [10.321, 6.966, 8.395], [2.658, 9.154, 10.409], [4.007, 6.961, 5.658], [0.423, 5.683, 9.359], [2.553, 0.724, 12.611], [2.395, 1.121, 5.941], [9.602, 10.199, 9.488], [3.594, 4.396, 9.891], [0.201, 0.15, 7.025], [9.241, 6.435, 7.274], [7.943, 5.784, 7.965], [0.171, 2.741, 10.235], [3.154, 8.936, 8.873], [0.619, 9.761, 11.712], [3.195, 2.839, 9.619], [5.884, 4.93, 5.373], [5.293, 3.895, 21.26], [5.295, 7.396, 21.254], [7.82, 0.402, 21.454], [-0.096, 7.583, 19.124], [7.818, 7.4, 21.451], [4.036, 0.395, 22.838], [5.336, 0.35, 19.154], [9.286, 3.898, 22.85], [2.566, 7.392, 21.445], [8.665, 4.082, 17.98], [3.461, 3.219, 13.629], [0.046, 0.408, 21.256], [3.966, 2.72, 16.145], [0.793, 5.643, 19.502], [4.038, 3.894, 22.843], [5.867, 1.843, 15.738], [7.881, 8.791, 17.79], [5.326, 2.148, 23.217], [8.005, 2.514, 16.016], [0.042, 3.896, 21.266], [9.286, 7.399, 22.838], [7.329, 4.57, 16.221], [-0.155, 3.774, 19.148], [2.887, 2.141, 23.272], [1.284, 9.132, 19.607], [8.687, 7.074, 18.282], [0.078, 9.15, 23.2], [4.101, 9.334, 18.966], [1.455, 9.146, 21.733], [0.044, 7.394, 21.256], [2.57, 0.399, 21.447], [2.888, 9.144, 23.258], [9.28, 2.072, 19.619], [0.228, 0.471, 19.047], [5.115, 3.746, 19.124], [9.702, 1.131, 17.368], [8.137, 5.654, 23.271], [9.29, 0.4, 22.841], [5.297, 0.406, 21.258], [1.451, 2.146, 21.746], [8.473, 5.381, 14.799], [5.326, 9.147, 23.205], [1.317, 2.26, 19.536], [6.702, 5.648, 21.743], [2.481, 2.354, 17.505], [7.818, 3.899, 21.463], [9.353, 9.45, 19.01], [2.888, 5.648, 23.269], [5.191, 7.472, 19.11], [6.705, 9.15, 21.742], [0.946, 3.803, 17.459], [6.562, 0.556, 17.46], [7.978, 2.116, 18.091], [6.521, 2.128, 19.676], [4.035, 7.393, 22.833], [1.45, 5.643, 21.745], [8.139, 9.149, 23.269], [2.103, 5.645, 17.594], [0.077, 5.65, 23.217], [6.702, 2.15, 21.748], [4.083, 1.824, 18.764], [2.672, 5.326, 15.824], [6.595, 9.124, 19.606], [1.855, 0.379, 17.722], [5.99, 5.596, 19.49], [3.777, 8.534, 16.036], [6.235, 8.518, 14.433], [9.449, 0.582, 14.268], [8.139, 2.148, 23.277], [5.326, 5.647, 23.21], [0.078, 2.145, 23.22], [2.567, 3.895, 21.46], [5.093, 9.961, 13.608], [6.177, 3.3, 17.472], [10.146, 5.476, 12.741], [6.144, 3.567, 14.784], [1.526, 1.951, 15.484], [8.304, 1.588, 12.999], [8.143, 9.52, 14.3], [6.816, 0.666, 14.19], [3.481, 6.928, 18.364], [4.237, 4.56, 14.962], [6.078, 7.922, 17.339], [9.995, 1.937, 15.532], [4.319, 0.684, 14.883], [5.677, 5.73, 16.087], [2.879, 1.741, 14.244], [5.183, 7.552, 15.648], [8.61, 8.999, 16.022], [2.572, 8.906, 17.734], [3.336, 4.213, 18.448], [1.058, 7.466, 17.498], [3.282, 8.896, 12.848]]}, "run_times": ["melt and quench of 2 cells with the learned potential PET-MAD, 64 runs (165 atoms): 2,443 to 5,454 s each on 4 vCPUs (AMD EPYC, Intel Xeon).", "r²SCAN relaxation, 128 runs (165 atoms): 82 to 1,142 s each on 16 vCPUs (AMD EPYC, Intel Xeon).", "HSE06 single point, 4 runs (165 atoms): 401 to 666 s each on 16 vCPUs (AMD EPYC)."]}